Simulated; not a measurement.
{"formula": "C20H14F2N2", "space_group": "P2_1/c", "property": "relaxed structure and formation energy", "method": {"name": "r²SCAN+rVV10", "program": "dft", "known_error": "On molecular and organic crystals with hydrogen in our tests, none with a Hubbard U, it put 14 formation energies 0.1 eV per atom below their measured enthalpies, and made volumes 5% too small, on average. Its competing phases and elements may have used any of our builds. Put on one zero, their energies agreed within 0.13 meV per atom in nine of ten, but about one magnetic run in fifty ended in another state."}, "notes": ["The hull is built from a list of measured and predicted phases of these elements, in the same method. Most of those were relaxed by a learned potential and then loosely by DFT, which in a few left the potential's cell as it was.", "The formation energy leaves out zero-point energy, which matters with so much hydrogen.", "The cohesive energy is relative to free atoms, and not to free molecules.", "An organic compound can lie far above the hull and still keep, since its bonds change only over high barriers.", "The groups are judged by their atoms' distances, and leave out bonds to metals.", "A label such as C1 counts that element's sites, in the structure's order.", "The formation energy is relative to graphite, H₂ molecules, N₂ molecules and F₂ molecules.", "Our list of phases has no other structure of this formula, so none was compared."], "caution": "Some of these results are doubtful; see the notes after them.", "structure": {"cell": {"a": 6.77, "b": 11.193, "c": 10.049, "beta": 104.78}, "sites": [["C", "4e", 0.0545, 0.1065, 0.4496], ["C", "4e", 0.0672, 0.5252, 0.142], ["C", "4e", 0.1221, 0.0821, 0.5885], ["C", "4e", 0.1949, 0.0189, 0.874], ["C", "4e", 0.23, 0.6291, 0.5654], ["C", "4e", 0.257, 0.5138, 0.5184], ["C", "4e", 0.2823, 0.6558, 0.7047], ["C", "4e", 0.3412, 0.0715, 0.1181], ["C", "4e", 0.3643, 0.5672, 0.8006], ["C", "4e", 0.3951, 0.0476, 0.2575], ["H", "4e", 0.0982, 0.1887, 0.4077], ["H", "4e", 0.2082, 0.1136, 0.851], ["H", "4e", 0.22, 0.1462, 0.6547], ["H", "4e", 0.1635, 0.6962, 0.4893], ["H", "4e", 0.2562, 0.7447, 0.7397], ["H", "4e", 0.4035, 0.5876, 0.9096], ["H", "4e", 0.4601, 0.1182, 0.3291], ["N", "4e", 0.1247, 0.5588, 0.2801], ["F", "4e", 0.3739, 0.1829, 0.0764]], "relaxed_in": "r²SCAN+rVV10", "before_relaxation": {"source": "a measured one from the Crystallography Open Database", "space_group": "P2_1/c", "cell": {"a": 6.952, "b": 11.571, "c": 10.054, "beta": 104.62}, "sites": [["C", "4e", 0.0435, 0.1051, 0.4499], ["C", "4e", 0.0716, 0.5256, 0.1401], ["C", "4e", 0.116, 0.08, 0.5879], ["C", "4e", 0.1905, 0.0154, 0.8732], ["C", "4e", 0.2437, 0.6304, 0.5632], ["C", "4e", 0.2558, 0.5171, 0.5183], ["C", "4e", 0.298, 0.6578, 0.7016], ["C", "4e", 0.3268, 0.0651, 0.1191], ["C", "4e", 0.3668, 0.5723, 0.7981], ["C", "4e", 0.3826, 0.0403, 0.2573], ["H", "4e", 0.0728, 0.1779, 0.4158], ["H", "4e", 0.1894, 0.0947, 0.8484], ["H", "4e", 0.1963, 0.1348, 0.6473], ["H", "4e", 0.1974, 0.6897, 0.4976], ["H", "4e", 0.288, 0.7353, 0.7304], ["H", "4e", 0.4034, 0.5913, 0.8931], ["H", "4e", 0.4307, 0.0993, 0.323], ["N", "4e", 0.1355, 0.56, 0.2797], ["F", "4e", 0.3422, 0.1762, 0.0793]]}}, "values": {"formation_energy_eV_per_atom": -0.073, "energy_above_hull_meV_per_atom": 282, "cohesive_energy_eV_per_atom": 5.29, "band_gap_eV": 1.87, "gap_is_direct": false, "least_direct_gap_eV": 1.9, "density_g_per_cm3": 1.45, "volume_Å3_per_atom": 9.69, "magnetic_order": "none", "covalent_groups_of_non_metals_per_formula_unit": {"C20H14F2N2": 1}, "dimensions_of_bonding": 0, "is_polar": false, "nearest_neighbours_Å": {"C–H": 1.08, "C–N": 1.28, "C–F": 1.35, "C–C": 1.38}, "neighbours": {"C1, C3, C5, C7, C9 and C10": "1 H at 1.08 Å and 2 C at 1.38 to 1.40 Å (C–C–C 118 to 122°)", "C2": "1 N at 1.39 Å and 2 C at 1.40 Å", "C4": "1 H at 1.09 Å, 1 N at 1.28 Å and 1 C at 1.45 Å (N–C–C 122°)", "C6": "3 C (2 at 1.40 and 1 at 1.45 Å)", "C8": "1 F at 1.35 Å and 2 C at 1.38 and 1.40 Å", "H1, H2, H3, H4, H5, H6 and H7": "1 C at 1.08 to 1.09 Å", "N": "2 C at 1.28 and 1.39 Å (120° apart)", "F": "1 C at 1.35 Å"}, "lowest_mixture_of_other_formulas": [{"formula": "C", "share_of_atoms": 0.487}, {"formula": "NH4F", "space_group": "P-43m", "share_of_atoms": 0.316, "formation_energy_eV_per_atom": -0.962, "structure_is_from": "our own calculations"}, {"formula": "CH4", "space_group": "I-43m", "share_of_atoms": 0.197, "formation_energy_eV_per_atom": -0.258, "structure_is_from": "the Materials Project"}], "energy_above_that_mixture_meV_per_atom": 282}, "measured": ["Measured at 173 K: a = 6.952 Å, b = 11.571 Å, c = 10.054 Å and β = 104.62° (Ojala et al., CrystEngComm, 2014; COD 7217149). The relaxed volume is 5.9% smaller. In the measured cell, the relaxed fractional coordinates put every atom but H within 0.25 Å of its measured place, and every H within 0.30 Å. A measured place of H is often rough, above all where it was found with X-rays, which hardly see H and put it too near the atom that it is bonded to."], "notes_on_the_results": {"notes": ["DFT reaches this structure both by itself and after a learned potential has taken the relaxation's first steps. No distortion of lower symmetry was looked for, except any that an order of spins or orbitals brings, so the crystal may be unstable against one.", "Its volume ends 6% smaller than in the measured structure from which it began. The calculation leaves out thermal and zero-point expansion.", "The strongest bonds, judged by their lengths, form separate C₂₀H₁₄N₂F₂ groups, and the shortest contact between those is H–F at 2.40 Å. Between atoms other than H it is C–F at 3.15 Å.", "The NH₄F in the mixture lies 11 meV per atom below a measured form, which is in space group P6_3mc (COD 2107259).", "No moments survive from a start with parallel spins.", "The band gap is indirect, from Γ to the zone-boundary point k = (0.5, 0, 0). The least direct gap lies at Γ. Here k is in the reciprocal axes of the conventional cell.", "In our tests on crystals of molecules, so narrow a gap in r²SCAN+rVV10 was typically 25 to 40% narrower than HSE06's, which may itself be too narrow."]}, "run_times": {"relaxation_and_ground_state": ["The learned potential PET-MAD, first guess at the structure, which DFT may not use (76 atoms): 49 s on 4 vCPUs (AMD EPYC).", "r²SCAN+rVV10 single point, 2 runs (76 atoms, 12 k-points, spin-polarised): 11 to 28 s each on 16 vCPUs.", "r²SCAN+rVV10 relaxation, 5 runs (76 atoms): from 6 s (12 k-points, 2 steps) to 80 s (12 k-points, 14 steps) on 16 vCPUs, summing to 3.6 min.", "r²SCAN+rVV10 single point with band energies, 2 runs (76 atoms, 12 k-points): 17 s (bands at 20 k-points) and 38 s (bands at 51 k-points) on 16 vCPUs (Intel Xeon).", "Together these used 85 vCPU-minutes."]}}